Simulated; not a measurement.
{"formula": "LaTa4Ge2", "space_group": "Cmmm", "property": "Bader charges", "method": {"name": "r²SCAN, with Bader's analysis of the density", "program": "our DFT code", "known_error": "In our tests on over 100 crystals, our DFT code's and VASP's mean charges of an element differed by 0.01 e in the median, and by about 0.3 e at most, in perchlorates, where our DFT code's match a calculation with all the electrons."}, "notes": ["A Bader charge is not an oxidation state: in a salt it's usually smaller, and in an alloy it also counts how the atoms share the space.", "Our own script averages the atoms' charges, and gives any maximum of the density on a bond between two like atoms of a non-metal or metalloid to those atoms.", "Electrons between the atoms, as in an electride, count as an atom's unless the density has a maximum there.", "The values leave out spin–orbit coupling."], "structure": {"cell": {"a": 4.389, "b": 16.936, "c": 3.751}, "sites": [["La", "2a", 0, 0, 0], ["Ta", "4i", 0, 0.3133, 0], ["Ta", "4j", 0, 0.1799, 0.5], ["Ge", "4j", 0, 0.4231, 0.5]], "relaxed_in": "r²SCAN", "starting_structure": "a calculated one from the Alexandria database"}, "values": {"mean_charges_e": {"La": 1.39, "Ta": 0.27, "Ge": -1.23}, "mean_basin_volumes_Å3": {"La": 21.4, "Ta": 18.5, "Ge": 22.0}}, "ground_state": {"method": "r²SCAN", "program": "our DFT code", "energy_above_hull_meV_per_atom": 109, "magnetic_order": "none"}, "run_times": {"this_property": ["Our DFT code, r²SCAN single point with Bader charges (7 atoms, 640 k-points): 40 s on 4 vCPUs (AMD EPYC)."]}}